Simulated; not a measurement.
{"formula": "Sc4InSbN2", "space_group": "P-6m2", "property": "Bader charges", "method": {"name": "r²SCAN, with Bader's analysis of the density", "program": "our DFT code", "known_error": "In our tests on over 100 crystals, our DFT code's and VASP's mean charges of an element differed by 0.01 e in the median, and by about 0.3 e at most, in perchlorates, where our DFT code's match a calculation with all the electrons."}, "notes": ["A Bader charge is not an oxidation state: in a salt it's usually smaller, and in an alloy it also counts how the atoms share the space.", "Our own script averages the atoms' charges, and gives any maximum of the density on a bond between two like atoms of a non-metal or metalloid to those atoms.", "Electrons between the atoms, as in an electride, count as an atom's unless the density has a maximum there.", "The values leave out spin–orbit coupling."], "values": {"mean_charges_e": {"Sc": 1.59, "In": -1.17, "Sb": -1.08, "N": -2.04}, "mean_basin_volumes_Å3": {"Sc": 10.9, "In": 31.9, "Sb": 30.0, "N": 15.3}}, "structure": {"cell": {"a": 3.306, "c": 14.374}, "sites": [["Sc", "2g", 0, 0, 0.337], ["Sc", "2h", "1/3", "2/3", 0.1728], ["In", "1a", 0, 0, 0], ["Sb", "1d", "1/3", "2/3", 0.5], ["N", "2i", "2/3", "1/3", 0.2561]], "relaxed_in": "r²SCAN", "starting_structure": "a calculated one from the Open Quantum Materials Database"}, "ground_state": {"method": "r²SCAN", "program": "our DFT code", "energy_above_hull_meV_per_atom": 138, "magnetic_order": "none"}, "run_times": {"this_property": ["Our DFT code, r²SCAN single point with Bader charges (8 atoms, 900 k-points): 35 s on 4 vCPUs (Intel Xeon)."]}}